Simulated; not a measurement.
{"formula": "TiAuAl", "space_group": "F-43m", "property": "phonon spectrum", "method": {"name": "harmonic phonons by finite displacements in r²SCAN", "program": "The DFT code for the forces and phonopy 4.13 for the interpolation, with our own scripts for the force constants and sums", "known_error": "In our tests of r²SCAN on insulators without moments, the highest optical frequency at Γ, without any longitudinal shift, was typically 1.3% from the measured one (91 crystals) and the entropy at 298 K 1.2% (62), with nine in ten within about 6 and 4%, but one soft polar mode was 30% too low."}, "notes": ["The force constants are from frozen waves at 8 distinct wavevectors, on a superlattice that is at least 17 Å across.", "The LO–TO splitting is from Born charges and ε∞ found by perturbation theory with r²SCAN.", "The sums over the modes are given whether or not the crystal survives to each temperature, and leave out anharmonicity and thermal expansion.", "An instability between the calculated wavevectors could be missed, as could a weak one to a uniform strain.", "The Debye temperature is that of a Debye spectrum with the same mean frequency, and can lie far from the usual one, which rests on the sound waves.", "The dispersion's lines are in the reciprocal axes of the conventional cell, and run from Γ up to the wave that doubles the primitive cell. A point with * is interpolated, which is least sure for the lowest branches, and can make a real mode imaginary. At ζ = 0 the longitudinal modes have their shift for that direction.", "The values leave out spin–orbit coupling.", "The remaining notes are on the crystal's structure and ground state.", "In an intermetallic compound, boride, carbide or silicide of a transition metal, the gap in r²SCAN can be too wide as well as too narrow."], "caution": "The crystal's structure or ground state is in some doubt; see the notes after the results.", "values": {"has_imaginary_modes": false, "highest_frequency_cm-1": 334, "optical_frequencies_at_gamma_cm-1": [228, 228, 228, 277, 277, 277], "frequencies_at_zone_boundary_cm-1": {"L": [85, 85, 130, 240, 240, 256, 280, 280, 298], "X": [106, 106, 135, 182, 216, 216, 309, 309, 333]}, "dispersion_cm-1": {"(ζ, 0, 0)": {"ζ = 0": [0, 0, 0, 228, 228, 249, 277, 277, 277], "ζ = 1/4*": [41, 41, 63, 227, 227, 251, 275, 282, 282], "ζ = 1/2": [75, 75, 106, 224, 224, 230, 294, 294, 294], "ζ = 3/4*": [98, 98, 128, 198, 219, 219, 305, 305, 321], "ζ = 1": [106, 106, 135, 182, 216, 216, 309, 309, 333]}, "(ζ, ζ, 0)": {"ζ = 0": [0, 0, 0, 228, 228, 249, 277, 277, 277], "ζ = 1/4*": [44, 56, 89, 225, 232, 255, 276, 277, 289], "ζ = 1/2": [80, 97, 122, 209, 236, 255, 280, 286, 316], "ζ = 3/4*": [100, 113, 124, 189, 224, 232, 299, 303, 332], "ζ = 1": [106, 106, 135, 182, 216, 216, 309, 309, 333]}, "(ζ, ζ, ζ)": {"ζ = 0": [0, 0, 0, 228, 228, 249, 277, 277, 277], "ζ = 1/8*": [30, 30, 61, 229, 229, 250, 278, 278, 280], "ζ = 1/4": [58, 58, 105, 233, 233, 253, 279, 279, 287], "ζ = 3/8*": [77, 77, 125, 238, 238, 255, 280, 280, 295], "ζ = 1/2": [85, 85, 130, 240, 240, 256, 280, 280, 298]}}, "density_of_states": {"bin_width_cm-1": 20, "percent_of_modes": [0, 0, 1, 4, 11, 8, 8, 0, 0, 3, 7, 15, 8, 4, 16, 9, 5]}, "mean_frequency_cm-1": 208, "mean_frequency_by_element_cm-1": {"Ti": 238, "Au": 115, "Al": 271}, "debye_temperature_of_the_mean_frequency_K": 399, "widest_gap_cm-1": 47, "branch_groups": [{"branches": 3, "range_cm-1": [0, 135], "kinetic_energy_percent": {"Au": 91}}, {"branches": 3, "range_cm-1": [182, 259], "kinetic_energy_percent": {"Ti": 70, "Al": 24}}, {"branches": 3, "range_cm-1": [275, 334], "kinetic_energy_percent": {"Al": 73, "Ti": 24}}], "zero_point_energy_meV_per_atom": 38.7, "vibrational_free_energy_meV_per_atom": {"50 K": 38, "100 K": 36, "200 K": 21, "298 K": -5, "600 K": -123, "1000 K": -340}, "vibrational_entropy_J_per_K_mol_atoms": {"50 K": 2.4, "100 K": 8.4, "200 K": 20.2, "298 K": 28.8, "600 K": 45.4, "1000 K": 57.9}, "isochoric_heat_capacity_J_per_K_mol_atoms": {"50 K": 5.1, "100 K": 12.8, "200 K": 20.4, "298 K": 22.7, "600 K": 24.4, "1000 K": 24.7}, "isochoric_specific_heat_at_298_K_J_per_g_K": 0.25, "mean_on_site_force_constant_N_per_m": {"Ti": 168, "Au": 182, "Al": 121}, "rms_displacement_along_one_axis_at_298_K_Å": {"Ti": 0.068, "Au": 0.067, "Al": 0.077}, "rms_displacement_along_one_axis_at_0_K_Å": {"Ti": 0.041, "Au": 0.029, "Al": 0.05}}, "structure": {"cell": {"a": 6.068}, "sites": [["Ti", "4a", 0, 0, 0], ["Au", "4c", 0.25, 0.25, 0.25], ["Al", "4b", 0.5, 0.5, 0.5]], "relaxed_in": "r²SCAN", "starting_structure": "a calculated one from the Alexandria database"}, "ground_state": {"method": "r²SCAN", "program": "dft", "energy_above_hull_meV_per_atom": 42, "magnetic_order": "none"}, "notes_on_the_results": {"notes": ["The optical frequencies at Γ are without the shift of the longitudinal modes, which takes none above the highest.", "The zone's boundary is listed only where a wave doubles the cell. The softest mode there has 88% of its kinetic energy on Au, and moves the atoms mostly across the wavevector. Au moves furthest.", "The remaining notes are on the crystal's structure and ground state.", "The crystal lies 42 meV per atom above another structure of this formula, one from the Materials Project in space group P6_3/mmc."]}, "run_times": {"this_property": ["r²SCAN single point, 3 runs (3 atoms, 1,024 k-points): 8 to 31 s each on 4 vCPUs (Intel Xeon), summing to 70 s.", "r²SCAN single point, 21 runs: from 7 s (6 atoms, 512 k-points) to 56 s (12 atoms, 256 k-points) on 16 vCPUs, summing to 9.3 min.", "r²SCAN DFPT permittivity and Born charges with their ground state (3 atoms, 7×7×7 k-mesh, further k-points of its own for the field's response): 24 s on 4 vCPUs (Intel Xeon).", "phonopy, phonon spectrum and thermal properties from given force constants (3 atoms): 2 s on 4 vCPUs (Intel Xeon).", "phonopy, phonon density of states from given force constants (3 atoms): 2 s on 4 vCPUs (Intel Xeon).", "phonopy, phonon dispersion from given force constants (3 atoms): 1 s on 4 vCPUs (Intel Xeon).", "Together these used 2.6 vCPU-hours."]}}